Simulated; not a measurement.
{"formula": "Li3Mn3TiO8", "space_group": "P-1", "property": "Bader charges", "method": {"name": "r²SCAN+U (U = 1.7 eV on Mn and 1.4 eV on Ti), with Bader's analysis of the density", "program": "our DFT code", "known_error": "In our tests on over 100 crystals, our DFT code's and VASP's mean charges of an element differed by 0.01 e in the median, and by about 0.3 e at most, in perchlorates, where our DFT code's match a calculation with all the electrons."}, "notes": ["A Bader charge is not an oxidation state: in a salt it's usually smaller, and in an alloy it also counts how the atoms share the space.", "Our own script averages the atoms' charges, and gives any maximum of the density on a bond between two like atoms of a non-metal or metalloid to those atoms.", "The remaining notes are on the crystal's structure and ground state.", "The crystal's structure is within 0.1 Å of space group C2/m.", "In our tests on oxides, the gap in r²SCAN with a U missed measured ones by 0.5 eV on average, and was about as often too wide as too narrow.", "r²SCAN+U can choose the wrong magnetic order, or give one to a crystal that really has none."], "caution": "The crystal's structure or ground state is in some doubt; see the notes after the results.", "values": {"mean_charges_e": {"Li": 0.91, "Mn": 1.79, "Ti": 2.33, "O": -1.3}, "mean_basin_volumes_Å3": {"Li": 3.1, "Mn": 8.1, "Ti": 6.5, "O": 13.6}}, "structure": {"cell": {"a": 5.692, "b": 5.86, "c": 5.998, "alpha": 118.04, "beta": 118.26, "gamma": 90.18}, "sites": [["Li", "1a", 0, 0, 0], ["Li", "1d", 0.5, 0, 0], ["Li", "1g", 0, 0.5, 0.5], ["Mn", "1c", 0, 0.5, 0], ["Mn", "1e", 0.5, 0.5, 0], ["Mn", "1f", 0.5, 0, 0.5], ["Ti", "1b", 0, 0, 0.5], ["O", "2i", 0.2565, 0.7864, 0.5163], ["O", "2i", 0.2406, 0.2141, 0.4839], ["O", "2i", 0.2449, 0.7167, 0.99], ["O", "2i", 0.2263, 0.2522, 0.9527]], "relaxed_in": "r²SCAN+U (U = 1.7 eV on Mn and 1.4 eV on Ti)", "starting_structure": "a calculated one from the Materials Project"}, "ground_state": {"method": "r²SCAN+U", "program": "our DFT code", "energy_above_hull_meV_per_atom": 66, "magnetic_order": "ferrimagnetic", "kind_of_order_is_decided_in_this_method": false}, "notes_on_the_results": {"notes": ["The remaining notes are on the crystal's structure and ground state.", "The magnetic order is undecided, since the lowest states are too close to rank with confidence."]}, "run_times": {"this_property": ["Our DFT code, r²SCAN+U single point with Bader charges (15 atoms, 280 k-points, spin-polarised): 38 s on 16 vCPUs (Intel Xeon)."]}}